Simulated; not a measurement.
{"formula": "AgAsSeS", "space_group": "Pm", "property": "Bader charges", "method": {"name": "r²SCAN, with Bader's analysis of the density", "program": "our DFT code", "known_error": "In our tests on over 100 crystals, our DFT code's and VASP's mean charges of an element differed by 0.01 e in the median, and by about 0.3 e at most, in perchlorates, where our DFT code's match a calculation with all the electrons."}, "notes": ["A Bader charge is not an oxidation state: in a salt it's usually smaller, and in an alloy it also counts how the atoms share the space.", "Our own script averages the atoms' charges, and gives any maximum of the density on a bond between two like atoms of a non-metal or metalloid to those atoms.", "Electrons between the atoms, as in an electride, count as an atom's unless the density has a maximum there.", "The remaining notes are on the crystal's structure and ground state.", "r²SCAN puts Cu's and Ag's filled d levels too high, so such a compound's gap is typically 0.6 to 1.1 eV too narrow, and can close."], "structure": {"cell": {"a": 3.994, "b": 3.764, "c": 5.938, "beta": 94.25}, "sites": [["Ag", "1a", 0, 0, 0], ["As", "1b", 0.5032, 0.5, 0.538], ["Se", "1a", 0.0914, 0, 0.4492], ["S", "1b", 0.5257, 0.5, 0.9071]], "relaxed_in": "r²SCAN", "starting_structure": "a calculated one from the Alexandria database"}, "values": {"mean_charges_e": {"Ag": 0.46, "As": 0.66, "Se": -0.41, "S": -0.71}, "mean_basin_volumes_Å3": {"Ag": 20.2, "As": 19.4, "Se": 25.6, "S": 23.8}}, "ground_state": {"method": "r²SCAN", "program": "our DFT code", "energy_above_hull_meV_per_atom": 23, "magnetic_order": "none"}, "run_times": {"this_property": ["Our DFT code, r²SCAN single point with Bader charges (4 atoms, 2,304 k-points): 20 s on 16 vCPUs (AMD EPYC)."]}}